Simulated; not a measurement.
{"formula": "Rh8InSb2", "space_group": "Immm", "property": "Mössbauer parameters", "of": {"nucleus": "121Sb"}, "method": {"name": "r²SCAN", "program": "dft", "known_error": "In our tests its isomer shifts missed 16 measured ones by 0.5 mm/s on average, and its quadrupole couplings missed 83 measured ones of various elements, three of them Sb's, by 10% in the median."}, "notes": ["The parameters are for atoms at rest. Velocities are for the γ ray of 37.13 keV. The coupling is eQVzz, for the ground level's tabulated quadrupole moment Q of −543 mb (Stone, IAEA, INDC(NDS)-0833, 2021).", "The isomer shift is against InSb, from the density at the nucleus by a straight line that is fitted to the measured shifts of 16 sites. In our tests that line put InSb itself at +0.47 mm/s, and not at zero. How well it ranks similar crystals hasn't been tested.", "Spin–orbit coupling is left out, which can move the gradients at and beside In and Sb. In our tests it moved some heavy elements' by next to nothing, and Bi's in Bi₂Se₃ by over half."], "values": {"sites": {"Sb": {"isomer_shift_mm_per_s": 2.38, "quadrupole_coupling_mm_per_s": 2.06, "Vzz_1e21_V_per_m2": -4.7, "asymmetry": 0.37, "Vzz_axis": "along b"}}}, "structure": {"cell": {"a": 4.04, "b": 7.247, "c": 12.052}, "sites": [["Rh", "4g", 0, 0.2643, 0], ["Rh", "4i", 0, 0, 0.1598], ["Rh", "8l", 0, 0.2457, 0.3307], ["In", "2b", 0, 0.5, 0.5], ["Sb", "4j", 0.5, 0, 0.3319]], "relaxed_in": "r²SCAN", "starting_structure": "a calculated one from the Alexandria database"}, "ground_state": {"method": "r²SCAN", "program": "dft", "energy_above_hull_meV_per_atom": 82, "magnetic_order": "none"}, "notes_on_the_results": {"notes": ["By Löwdin's projections, Sb's valence shell holds 1.50 s and 3.23 p electrons, of which the p orbital along the axis of Vzz holds 1.10 electrons, and the two across it 1.06 each on average. These counts move charge from anions to cations, so they compare only between sites with like neighbours, and to about 0.03 electron. In our tests an imbalance of under 0.2 electron followed the gradient poorly. In a few test crystals an s electron was worth about −19 mm/s of shift, and a p electron +1."]}, "run_times": {"this_property": ["r²SCAN single point with electric field gradients (11 atoms, 1,080 k-points): 23 s on 16 vCPUs (Intel Xeon).", "r²SCAN single point with electric field gradients (11 atoms, 480 k-points): 38 s on 4 vCPUs (Intel Xeon).", "r²SCAN single point (11 atoms, 480 k-points): 66 s on 4 vCPUs (Intel Xeon).", "Together these used 13 vCPU-minutes."]}}